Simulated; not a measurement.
{"material": "A free film of polar orthorhombic (Pca2₁) ZrO2 with (101) faces, 8 layers of cations thick, at its crystal's own lattice, with 2 × (O replaced by 2 F) on each face of the cell", "series": ["A free film of polar orthorhombic (Pca2₁) ZrO2 with (101) faces, 8 layers of cations thick, at its crystal's own lattice, with both faces ended alike. What changes is the ending.", "A free film of a compound in the phase polar orthorhombic (Pca2₁) with (101) faces, 8 layers of cations thick, at its crystal's own lattice, with 2 × (O replaced by 2 F) on each face of the cell. What changes is the compound.", "A free film of ZrO2 with faces that come from the fluorite cube's {110}, 8 layers of cations thick, at its crystal's own lattice, with 2 × (O replaced by 2 F) on each face of the cell. What changes is the phase and its face.", "A free film of polar orthorhombic (Pca2₁) ZrO2 with (101) faces, 8 layers of cations thick, at its crystal's own lattice, with n × (O replaced by 2 F) on each face of the cell. What changes is the number n."], "method": "Plane-wave PAW DFT in VASP 6.6.1, with static nuclei and a 600 eV cutoff, on a neutral periodic film of Zr16O28F8 with 14 Å of vacuum and a dipole correction. It was cut from the crystal's r²SCAN+rVV10 structure (indexed on a cell of 5.273, 5.062 and 5.085 Å at 90.0°, 90.0° and 90.0°), with a face of 5.062 × 7.325 Å at 90.0°. Energies are on a 2×1 k-mesh that is shifted off Γ. Levels are on a 2×2 one with Γ, which can miss a band's edge, and so are HSE06's energies, as differences from r²SCAN+rVV10's. One-shot HSE06 is HSE06's energy and levels on r²SCAN+rVV10's orbitals, without self-consistency. There is no vibrational energy, substrate or electrode. The learned potential PET-MAD, with an electrostatic term of ours, relaxed 1467 arrangements of a face on 2 cuts of the crystal, with the inside held, and then 87 whole films. It also relaxed 4 starts made from the forms that like films take at another thickness or strain, in a smaller cell or in a like compound. With steps from PET-MAD, r²SCAN+rVV10 relaxed 6 structures, and this is the lowest that keeps the phase. The others ended +0.25, -0.66, -1.11, -1.11 and -1.22 eV from it. One that only DFT keeps may have little or no barrier against leaving its phase. No larger cell was searched, and no other phase unless this film or a like one fell into it. Every atom was free, with no symmetry. The other functionals' values are single points on that structure and on its crystal's. By our own marks, a film keeps its phase if at most a twentieth of its middle layers' bonds break, as few are new, and as vectors they lie within 0.35 Å of the crystal's on average. A bond that moves by over 1.2 Å counts as broken.", "known_errors": ["We have no measured energy for this sort of ending.", "The crystals' ionisation energies in HSE06, one-shot or self-consistent, against 9 from photoemission on oxides and GaN: 7% off on average (our mark is 10%), and 3 are too large in size; the changes between them are 71% off (mark 50%), and 24 of 27 go the right way. This missed our marks.", "A search with twice the effort, from another seed, found a lower form, by over 0.02 J/m², in 3 of 34 films with an ending or moved ions that keep their phase. The largest gain was 0.09 J/m², or 8% of their mean surface energy.", "The records give the forms so found, but a film with no such start may have missed as much.", "In PBEsol, Quantum ESPRESSO's energies for each area differ from VASP's by 1.1% on average, in 82 of our bare films.", "On average over the 319 of our bare ZrO2 films that had both, one-shot HSE06 differs from self-consistent HSE06 by 0.2% in the energy for each area, +0.05 eV (+0.6%) in the ionisation energy and +0.12 eV (+2.4%) in the gap."], "doubts": ["Some of these results are doubtful; see the notes after them."], "thickness_at_the_crystal's_density_nm": 1.46, "r²SCAN+rVV10_phase": "Of the 81 bonds that its middle has as cut, it has broken 0, and it has made 1 new. As vectors they lie 0.21 Å from the crystal's. The coordination there is 6.4. So it keeps its phase. It is only metastable, as another film that was found lies 1.22 eV a cell (76 meV per cation) lower in r²SCAN+rVV10, at the same lattice. Of the 81 bonds that that one's middle has as cut, it has broken 14, and it has made 9 new. As vectors they lie 0.68 Å from the crystal's. The coordination there is 6.6. So it has left its phase, as it was cut. Of the compound's crystals that we calculated, each turned and strained to fit, the nearest to its middle is polar orthorhombic (Pca2₁), with the atoms a root-mean-square 0.09 Å off, and the next is non-polar orthorhombic (Pbcn), at 0.32 Å. So it may be the same phase turned or shifted.", "energies": {"about": "The film's energy over that of its crystal and the gases, for the area of its two faces, so it's their mean. The cell takes up 8 HF and gives off 4 H2O, as free molecules at 0 K.", "excess_energy_J_per_m2": {"r²SCAN+rVV10": -0.118, "r²SCAN": -0.308, "PBEsol": -0.205, "LDA": -0.207, "one-shot HSE06": -0.279}, "the_compound's_usual_phase": "monoclinic (P2₁/c)", "the_film's_energy_over_that_phase's_crystal_and_the_gases_meV_per_cation": {"r²SCAN+rVV10": 0.5, "r²SCAN": -39.2, "PBEsol": -7.1, "LDA": -19.7, "one-shot HSE06": -18.3}, "its_own_crystal's_part_of_that_meV_per_cation": {"r²SCAN+rVV10": 34.8, "r²SCAN": 50.0, "PBEsol": 52.3, "LDA": 40.1, "one-shot HSE06": 62.4}, "coverage": "5.39 × (O replaced by 2 F) per nm²", "energy_of_the_change_from_the_bare_film_eV": {"for": "each (O replaced by 2 F)", "r²SCAN+rVV10": -2.617, "r²SCAN": -2.557, "PBEsol": -2.302, "LDA": -2.58, "one-shot HSE06": -2.383, "methods_agree_on_the_sign": "yes"}}, "r²SCAN+rVV10_stress": {"about": "The film's stress beyond its crystal's, as the mean of its two faces. It's positive where a face would shrink, and x is along the cell's first axis.", "excess_stress_N_per_m": {"xx": -1.49, "yy": -0.66, "xy": 0.06}}, "r²SCAN+rVV10_polarisation": {"the_crystal's_bound_charge_by_formal_charges": "0.91 e on each face of the cell (39 μC/cm²), positive on the bottom", "cations'_mean_shift_against_the_anions_along_x_y_and_the_normal_A": {"in_the_crystal": [0.0, -0.201, -0.208], "in_the_film's_middle": [0.016, -0.161, -0.062]}, "about_that_shift": "The film's is the crystal's, plus the mean change in each middle cation's offset from the centre of the 8 anions that are its nearest in the unstrained crystal.", "that_shift_in_the_middle_along_the_crystal's_as_percent_of_it": 54}, "levels_eV": {"the_top's_vacuum_over_the_bottom's": {"r²SCAN+rVV10": 2.46, "r²SCAN": 2.47, "PBEsol": 2.26, "LDA": 2.27}, "about_the_edges": "Against the vacuum beside each face. The film's own edges are its last filled and first empty levels, wherever in the film they lie. The crystal's edges are those of the bulk, placed by the mean potential at the middle layers' cations, so they leave out surface states and confinement.", "the_film's_own_edges": {"r²SCAN+rVV10": {"top": {"ionisation_energy": 9.82, "electron_affinity": 6.34}, "bottom": {"ionisation_energy": 7.37, "electron_affinity": 3.89}, "gap": 3.48}, "one-shot HSE06": {"top": {"ionisation_energy": 10.6, "electron_affinity": 5.85}, "bottom": {"ionisation_energy": 8.14, "electron_affinity": 3.39}, "gap": 4.75}}, "the_crystal's_edges": {"r²SCAN+rVV10": {"top": {"ionisation_energy": 10.25, "electron_affinity": 5.87}, "bottom": {"ionisation_energy": 7.79, "electron_affinity": 3.41}, "gap": 4.38}, "one-shot HSE06": {"top": {"ionisation_energy": 11.0, "electron_affinity": 5.39}, "bottom": {"ionisation_energy": 8.54, "electron_affinity": 2.93}, "gap": 5.6}}, "change_in_the_crystal's_ionisation_energy_from_the_bare_film_as_the_faces'_mean": {"r²SCAN+rVV10": 2.23, "one-shot HSE06": 2.24, "methods_agree_on_the_sign": "yes"}}, "r²SCAN+rVV10_structure": {"about": "Coordinations are Hoppe's effective ones, with their weighted bond lengths. An anion's charge is Bader's, with its hydrogens'. A face's anions are those down to 1.2 Å under its outer layer of cations.", "space_group_within_0.05_A": "P1", "its_cut_leaves_two_like_faces": false, "the_crystal": {"coordination": 6.8, "bond_A": 2.148, "bader_charge_e": 2.68, "anions": ["4 O on 3 cations at 2.12 Å, -1.33 e", "4 O on 4 cations at 2.19 Å, -1.35 e"]}, "layers_of_cations_from_the_top": {"coordination": [5.3, 6.8, 6.2, 6.5, 6.4, 6.7, 7.0, 5.9], "bond_A": [2.053, 2.146, 2.122, 2.14, 2.131, 2.139, 2.148, 2.086], "bader_charge_e": [2.72, 2.71, 2.67, 2.69, 2.68, 2.69, 2.71, 2.7]}, "spacings_between_them_A": [1.833, 1.875, 1.825, 1.873, 1.776, 2.059, 1.519], "their_changes_from_the_crystal's_percent": [0.2, 2.4, -0.3, 2.3, -3.0, 12.5, -17.0], "each_face's_anions_and_any_foreign_ones_inside": {"top": ["2 F on 1 cation at 1.89 Å, -0.66 e", "1 F on 2 cations at 2.13 Å, -0.78 e", "1 F on 3 cations at 2.37 Å, -0.78 e", "3 O on 3 cations at 2.10 Å, -1.30 e"], "bottom": ["1 F on 1 cation at 1.89 Å, -0.68 e", "2 F on 2 cations at 2.18 Å, -0.77 e", "3 O on 3 cations at 2.10 Å, -1.29 e"], "inside": ["1 F on 3 cations at 2.26 Å, -0.81 e"]}, "cell_A": [[5.062, 0.0, 0.0], [0.0, 7.325, 0.0], [0.0, 0.0, 30.7]], "fractional_positions": {"F": "0.8521 0.2668 0.7725; 0.6212 0.7531 0.7683; 0.9970 0.9583 0.7221; 0.0573 0.5854 0.7065; 0.0380 0.1547 0.3538; 0.8383 0.1312 0.2841; 0.8386 0.4700 0.2833; 0.2589 0.0209 0.2275", "Zr": "0.7473 0.2318 0.7142; 0.7132 0.7529 0.7088; 0.2786 0.4782 0.6533; 0.2636 0.0066 0.6502; 0.7411 0.7410 0.5947; 0.7357 0.2679 0.5867; 0.2622 0.9964 0.5351; 0.2648 0.5274 0.5273; 0.7373 0.2563 0.4739; 0.7330 0.7869 0.4666; 0.2630 0.5058 0.4145; 0.2604 0.0404 0.4102; 0.7015 0.7786 0.3523; 0.6833 0.2969 0.3384; 0.2054 0.5683 0.3026; 0.2383 0.0234 0.2891", "O": "0.5651 0.4762 0.7050; 0.5140 0.0114 0.7033; 0.0555 0.2406 0.6731; 0.4525 0.7377 0.6529; 0.9413 0.8342 0.6461; 0.5126 0.2546 0.6415; 0.9490 0.4878 0.6109; 0.5195 0.9829 0.5917; 0.0471 0.0946 0.5868; 0.4688 0.5229 0.5858; 0.0459 0.7489 0.5496; 0.4713 0.2493 0.5322; 0.9458 0.3584 0.5256; 0.5235 0.7746 0.5239; 0.9536 0.0074 0.4889; 0.5226 0.5034 0.4707; 0.4715 0.0372 0.4666; 0.0472 0.6176 0.4646; 0.0615 0.2723 0.4332; 0.4561 0.7708 0.4127; 0.9299 0.8815 0.4037; 0.5371 0.2823 0.4034; 0.9722 0.5210 0.3614; 0.4728 0.5428 0.3521; 0.4946 0.0275 0.3490; 0.9939 0.8155 0.3098; 0.3600 0.3020 0.2958; 0.4598 0.7746 0.2904"}}, "notes_on_the_results": {"doubts": ["By formal charges, the crystal's polarisation and any moved ions leave over 11 μC/cm² on each face. So its energy and stress include those of the field and the changed polarisation throughout it, and aren't its faces' own.", "Any faces with which it leaves its phase are passed over, so its faces needn't be those that it has at other thicknesses.", "The bare film that its change counts from is only metastable, 0.24 J/m² over one that has left the phase, in r²SCAN+rVV10.", "No barrier towards the lower film was calculated, so this one may only rest on a shoulder on the way there."]}, "run_times": ["a crystal's r²SCAN+rVV10 relaxation in VASP, with steps from PET-MAD, 10 runs (12 to 24 atoms): 274 to 1,537 s each on 16 vCPUs (AMD EPYC, Intel Xeon).", "a search of the faces with the learned potential PET-MAD, 6 runs (48 to 52 atoms): 233 to 697 s each on 16 vCPUs (AMD EPYC, Intel Xeon).", "a film's r²SCAN+rVV10 relaxation in VASP, with steps from PET-MAD, 17 runs (48 to 52 atoms): 327 to 2,266 s each on 16 vCPUs (AMD EPYC, Intel Xeon).", "relaxations with the learned potential PET-MAD, 7 runs (48 to 52 atoms): 28 to 98 s each on 8 vCPUs (AMD EPYC, Intel Xeon).", "a film's single points in VASP, in r²SCAN+rVV10, r²SCAN, PBEsol and the LDA, with Bader's charges by critic2, 2 runs (48 to 52 atoms): 636 to 730 s each on 16 vCPUs (AMD EPYC).", "a film's one-shot HSE06 single point in VASP, after one in r²SCAN+rVV10, 2 runs (48 to 52 atoms): 789 to 880 s each on 16 vCPUs (AMD EPYC, Intel Xeon).", "a crystal's single points in VASP, in r²SCAN+rVV10, r²SCAN, PBEsol and the LDA, with Bader's charges by critic2 (12 atoms): 180 s on 8 vCPUs (AMD EPYC).", "a crystal's one-shot HSE06 single point in VASP, after one in r²SCAN+rVV10, 3 runs (12 atoms): 143 to 197 s each on 8 vCPUs (AMD EPYC, Intel Xeon).", "a crystal's single points in VASP, in r²SCAN+rVV10, r²SCAN, PBEsol and the LDA, with Bader's charges by critic2, 2 runs (12 atoms): 179 to 240 s each on 16 vCPUs (AMD EPYC).", "a film's HSE06 single point in VASP, after one in r²SCAN+rVV10 (48 atoms): 4,817 s on 32 vCPUs (Intel Xeon).", "a crystal's HSE06 single point in VASP, after one in r²SCAN+rVV10 (12 atoms): 1,358 s on 32 vCPUs (AMD EPYC).", "a crystal's r²SCAN+rVV10 relaxation in VASP, with steps from PET-MAD, 2 runs (12 atoms): 330 to 446 s each on 8 vCPUs (Intel Xeon).", "a molecule's r²SCAN+rVV10 relaxation in VASP, and its single points in the other functionals, 2 runs (2 to 3 atoms): 457 to 496 s each on 16 vCPUs (AMD EPYC)."]}